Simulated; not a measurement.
{"title": "Ga(CH₃)₃(g) + H* → Ga(CH₃)₂* + CH₄(g), at a surface P atom on H-covered GaP(001)-2×2", "sort": "exchange with a surface group", "process": "epitaxy on GaP from the vapour, or its doping, pretreatment or contamination", "equation": "Ga(CH₃)₃(g) + H* → Ga(CH₃)₂* + CH₄(g)", "surface": "H-covered GaP(001)-2×2: rows of P dimers. One atom of each dimer bears H. The site is a surface P atom. In the equation, * marks a group on the surface.", "molecules": ["trimethylgallium"], "series": [{"series": "exchange with a surface group, as the crystal changes (reaction: Ga(CH₃)₃(g) + H* → Ga(CH₃)₂* + CH₄(g); face: (001)-2×2; cover of the other sites: H; at a surface P atom)", "what_changes": "the crystal", "here": "GaP"}, {"series": "exchange with a surface group, as the reaction changes (crystal: GaP; face: (001)-2×2; cover of the other sites: H; at a surface P atom)", "what_changes": "the reaction", "here": "Ga(CH₃)₃(g) + H* → Ga(CH₃)₂* + CH₄(g)"}], "method": {"slab": "The slab has 7 atomic layers, and was built at the bulk's r²SCAN+rVV10 lattice constants. Its lowest two layers are held, as is the underside's ending of H on three dangling bonds in four. The top's reconstruction and cover were chosen, and weren't tested against others. For this record DFT relaxed all but the 28 held atoms of the slab's 72 (Ga₂₄P₃₂H₁₆), in a periodic cell of 10.87 by 10.87 Å at 90° (1.18 nm²) that is 25 Å high.", "dft": "Plane-wave PAW DFT in our DFT code, with a cutoff of 510 eV (around which the plane waves fade out), a 2×2 mesh of k-points shifted from Γ by 0.5 and 0.5 of a step, Gaussian smearing of 0.02 eV and a dipole correction. Each gas is one molecule in a box, at the same cutoff. Structures were converged on r²SCAN+rVV10's own forces, to 0.03 eV/Å unless a doubt says otherwise, by our optimiser, in which a learned potential only chooses the next point. Each energy is then a single point with a search for lower electronic states, magnetic ones included. The values in HSE06-D3(BJ), rev-vdW-DF2, RPBE and ωB97M-V are such single points on r²SCAN+rVV10's structures, and not those methods' own minima or saddles. RPBE has no dispersion term, so can put a state that dispersion binds, as it does a large adsorbed molecule, far too high.", "search": "Paths were searched with the potential PET-MAD (PET-MAD-S 1.6, learned from r²SCAN without spin), with D3(BJ) added. From 3 choices of reacting atoms it relaxed 112 poses with the bonds half made, tried to climb from 16 of them to saddles, and drove the bonds from 10 other starts, and found 22 paths, repeats included. A first search, which drew the gas to the group's own site, gave a higher path. This one drew it to the bare atoms beside that site. 3 of the lowest paths were then tried in DFT. The record gives one that runs downhill from the gas if there is one, and otherwise the lowest, preferring those without side reactions. Each saddle has a negative curvature in DFT, and was followed down on both sides. A lower path, or another reaction altogether, may exist. Any barrier between the gas and the path's start wasn't searched for in DFT.", "zero_point_terms": "They are harmonic, from the vibrations of 20 atoms at and around the reacting bonds, with all the others held. Each is for r²SCAN+rVV10's own states, and needn't suit a method whose value is between others.", "warnings": "The optimiser's points go through the program's interface for dynamics, which can warn of a trajectory's energy whenever the search jumps to an unrelated structure. A real change of electronic state at a given structure shows against its single point, and is then listed as a doubt."}, "known_errors": ["This sort of step hasn't been checked against measurements. Where 17 of our saddles' energies from the gas were set against experiments, mostly for small molecules on silicon and metals, r²SCAN+rVV10 was off by 0.38 eV on average (70% of their mean size), and too low in 16. On the same structures the error was 0.30 eV (55%) in rev-vdW-DF2, 0.28 eV (51%) in RPBE.", "In 94 random steps of this kind, a second search with two to four times the tries found a path more than 0.1 eV lower, or one with no barrier, in 6, where barriers averaged 1.0 eV. Six slower ones hadn't ended, and neither search can find a mechanism that wasn't among its routes.", "On our structures, mostly of non-metals, VASP's single points repeated 133 of r²SCAN+rVV10's barriers to 0.008 eV on average (1% of their mean size), and 159 reaction energies to 0.012 eV (1%). A finer k-mesh moved such values by under 0.01 eV on average (under 1%), and by 0.17 eV at most.", "Energies are electronic ones, extrapolated to no smearing, with no zero-point, thermal or entropy terms and no spin–orbit coupling. They hold for this slab and coverage, and the slab's size wasn't varied for this case."], "reacting_bonds": {"site_and_mechanism": "the molecule's C atom bonds to the surface group's H atom, and the rest of the molecule stays on the surface", "bonds_to_form": ["C74–H71"], "bonds_to_break": ["Ga73–C74", "P4–H71"], "pairs_that_the_search_drew_together": ["Ga73–P5"]}, "outcome": "One saddle was found on the path.", "values": [{"quantity": "barrier", "definition": "The energy of the saddle less that of the path's start.", "eV": {"r²SCAN+rVV10": 0.92, "HSE06-D3(BJ)": 0.96, "rev-vdW-DF2": 0.88, "RPBE": 0.74, "ωB97M-V": 1.23}, "agreement": "The slab's 4 methods with dispersion span 0.35 eV, or 38% of r²SCAN+rVV10's value.", "zero_point_term_to_add_eV": {"r²SCAN+rVV10": -0.06}}, {"quantity": "saddle's energy from the gas", "definition": "The energy of the saddle less that of the reactants apart. It's negative where the saddle lies below the gas's level.", "eV": {"r²SCAN+rVV10": 0.02, "HSE06-D3(BJ)": -0.09, "rev-vdW-DF2": 0.11, "RPBE": 0.86, "ωB97M-V": 0.33}, "agreement": "The slab's 4 methods with dispersion disagree on the sign, and span 0.42 eV.", "zero_point_term_to_add_eV": {"r²SCAN+rVV10": -0.01}}, {"quantity": "reverse barrier", "definition": "The energy of the saddle less that of the path's end.", "eV": {"r²SCAN+rVV10": 1.23, "HSE06-D3(BJ)": 1.26, "rev-vdW-DF2": 1.24, "RPBE": 1.3, "ωB97M-V": 1.49}, "agreement": "The slab's 4 methods with dispersion span 0.26 eV, or 21% of r²SCAN+rVV10's value.", "zero_point_term_to_add_eV": {"r²SCAN+rVV10": -0.13}}, {"quantity": "largest rise", "definition": "Each method's own largest rise from one state to a later one, between the reactants and the products, among the states that it calculated. In r²SCAN+rVV10 it's from the path's start to the saddle.", "eV": {"r²SCAN+rVV10": 0.92, "HSE06-D3(BJ)": 0.96, "rev-vdW-DF2": 0.88, "RPBE": 0.86, "ωB97M-V": 1.23}, "agreement": "The slab's 4 methods with dispersion span 0.35 eV, or 38% of r²SCAN+rVV10's value.", "zero_point_term_to_add_eV": {"r²SCAN+rVV10": -0.06}}, {"quantity": "adsorption energy", "definition": "The energy of the path's start less that of the reactants apart. It's negative where the gas binds, before it reacts. Only places near the reacting sites were searched.", "eV": {"r²SCAN+rVV10": -0.89, "HSE06-D3(BJ)": -1.06, "rev-vdW-DF2": -0.77, "RPBE": 0.11, "ωB97M-V": -0.9}, "agreement": "The slab's 4 methods with dispersion agree on the sign, and span 0.29 eV, or 33% of r²SCAN+rVV10's value. RPBE, without dispersion, has the opposite sign to r²SCAN+rVV10.", "zero_point_term_to_add_eV": {"r²SCAN+rVV10": 0.05}}, {"quantity": "reaction energy", "definition": "The energy of the products apart less that of the reactants apart. It's negative where the step releases energy. The surface after was relaxed from this path's end, and may not be in its lowest form.", "eV": {"r²SCAN+rVV10": -0.99, "HSE06-D3(BJ)": -1.13, "rev-vdW-DF2": -0.97, "RPBE": -0.6, "ωB97M-V": -0.93}, "agreement": "The slab's 4 methods with dispersion agree on the sign, and span 0.20 eV, or 20% of r²SCAN+rVV10's value. RPBE, without dispersion, has the same sign as r²SCAN+rVV10.", "zero_point_term_to_add_eV": {"r²SCAN+rVV10": 0.07}}, {"quantity": "reaction energy to the lowest product found", "definition": "The same equation's energy, to the lowest product of a separate search over sites and conformers, which a learned potential proposed and DFT relaxed. This case's series take this value. In it P4 is bonded to P5, Ga14, Ga73 and Ga12; P6 is bonded to P8, Ga15, Ga14 and Ga73; Ga73 is bonded to C78, C82, P4 and P6.", "eV": {"r²SCAN+rVV10": -1.37, "HSE06-D3(BJ)": -1.49, "rev-vdW-DF2": -1.31, "RPBE": -0.78, "ωB97M-V": -1.25}, "agreement": "The slab's 4 methods with dispersion agree on the sign, and span 0.24 eV, or 18% of r²SCAN+rVV10's value. RPBE, without dispersion, has the same sign as r²SCAN+rVV10."}, {"quantity": "reaction energy before anything leaves", "definition": "The energy of the path's end less that of the reactants apart.", "eV": {"r²SCAN+rVV10": -1.2, "HSE06-D3(BJ)": -1.35, "rev-vdW-DF2": -1.13, "RPBE": -0.44, "ωB97M-V": -1.16}, "agreement": "The slab's 4 methods with dispersion agree on the sign, and span 0.22 eV, or 18% of r²SCAN+rVV10's value. RPBE, without dispersion, has the same sign as r²SCAN+rVV10.", "zero_point_term_to_add_eV": {"r²SCAN+rVV10": 0.11}}, {"quantity": "desorption energy of what leaves", "definition": "The energy of the products apart less that of the path's end. It includes the surface's relaxation afterwards, and no barrier to it was searched for.", "eV": {"r²SCAN+rVV10": 0.21, "HSE06-D3(BJ)": 0.21, "rev-vdW-DF2": 0.16, "RPBE": -0.16, "ωB97M-V": 0.23}, "agreement": "The slab's 4 methods with dispersion agree on the sign, and span 0.07 eV, or 33% of r²SCAN+rVV10's value. RPBE, without dispersion, has the opposite sign to r²SCAN+rVV10.", "zero_point_term_to_add_eV": {"r²SCAN+rVV10": -0.04}}], "rate_constants": {"about": "log₁₀ of rates in s⁻¹ over one saddle at one site, by harmonic transition-state theory. Each takes its method's energies, and r²SCAN+rVV10's quantum vibrations of the atoms that the zero-point terms cover, with those under 50 cm⁻¹ raised to that. The spread is that of the methods with dispersion. It isn't the whole error, since tunnelling, other paths, anharmonic motion and the other atoms' entropy are left out. None is given where a barrier is too low for the theory, or from a molecule that the method binds by under 3kT. They haven't been checked against measurements, and aren't rates of growth or etching.", "tables": [{"of": "From the gas over the saddle. It's for a free site and an ideal gas at 1 Torr, and holds while adsorbed molecules mostly desorb again. None is given where they would mostly fill the site.", "rates": [{"celsius": 400, "log10_per_second": {"r²SCAN+rVV10": -0.5, "HSE06-D3(BJ)": 0.3, "rev-vdW-DF2": -1.2, "RPBE": -6.8, "ωB97M-V": -2.8}, "spread_in_decades": 3.1}, {"celsius": 550, "log10_per_second": {"r²SCAN+rVV10": -0.4, "HSE06-D3(BJ)": 0.3, "rev-vdW-DF2": -1.0, "RPBE": -5.5, "ωB97M-V": -2.3}, "spread_in_decades": 2.6}, {"celsius": 700, "log10_per_second": {"r²SCAN+rVV10": -0.3, "HSE06-D3(BJ)": 0.3, "rev-vdW-DF2": -0.8, "RPBE": -4.6, "ωB97M-V": -1.9}, "spread_in_decades": 2.2}]}, {"of": "From the path's start over the saddle. The molecule can desorb instead, so this doesn't rank gases by how readily they react.", "rates": [{"celsius": 400, "log10_per_second": {"r²SCAN+rVV10": 5.9, "HSE06-D3(BJ)": 5.6, "rev-vdW-DF2": 6.2, "RPBE": null, "ωB97M-V": 3.6}, "spread_in_decades": 2.6}, {"celsius": 550, "log10_per_second": {"r²SCAN+rVV10": 7.1, "HSE06-D3(BJ)": 6.8, "rev-vdW-DF2": 7.3, "RPBE": null, "ωB97M-V": 5.2}, "spread_in_decades": 2.1}, {"celsius": 700, "log10_per_second": {"r²SCAN+rVV10": 7.9, "HSE06-D3(BJ)": 7.7, "rev-vdW-DF2": 8.1, "RPBE": null, "ωB97M-V": 6.3}, "spread_in_decades": 1.8}]}, {"of": "Backwards from the path's end over the saddle. The molecule can desorb instead, so this doesn't rank gases by how readily they react.", "rates": [{"celsius": 400, "log10_per_second": {"r²SCAN+rVV10": null, "HSE06-D3(BJ)": null, "rev-vdW-DF2": null, "RPBE": null, "ωB97M-V": 0.5}}]}]}, "states": {"about": "All of these are r²SCAN+rVV10's, unless a key names another method. An atom's number is its place in the cell, and a bonded neighbour is any atom within about 1.3 times the sum of the covalent radii, which at a saddle can be a mere contact. Energies count from the surface before the step, with any arriving gas far away. An imaginary wavenumber is from DFT's curvature along a direction that the optimiser's model gave, so its size is a lower limit. Stiff vibrations are the harmonic ones above 1300 cm⁻¹, of the atoms around the reacting bonds alone. Bader's charges are left out where their basins were doubtful, and on a slab with covalent bonds between like atoms, where their signs can mislead. Löwdin's are on another scale, and are too positive by the electrons that their orbitals miss, as their mean shows. A slab's gap and edges are those of the whole thin slab at its k-points, surface states and underside included, so they aren't the material's own. Those points omit Γ, so they can overstate even the slab's gap, and serve only to compare states. Where a molecule has no bound empty level, its LUMO is a state of its box. The dipole is the whole cell's, and is positive where its positive end is on top.", "in_order": [{"state": "the surface before the step", "is": "a minimum", "lengths_Å": {"P4–H71": 1.41}, "stiff_vibrations_per_cm": [2400], "bonded_neighbours_Å": {"P4": "H71 1.41, P5 2.24, Ga14 2.42, Ga12 2.42", "P5": "P4 2.24, Ga16 2.37, Ga13 2.37", "H71": "P4 1.41"}, "loewdin_charges_e": {"P4": 0.18, "P5": -0.14, "H71": 0.06, "mean of all atoms": 0.03}, "gap_eV": {"r²SCAN+rVV10": 1.9, "HSE06-D3(BJ)": 2.47}, "band_edges_from_the_vacuum_eV": {"r²SCAN+rVV10": {"highest_filled": -5.06, "lowest_empty": -3.16}, "HSE06-D3(BJ)": {"highest_filled": -5.36, "lowest_empty": -2.89}}, "dipole_e_Å": -0.25}, {"state": "the arriving gas", "is": "a molecule of GaC₃H₉", "lengths_Å": {"Ga73–C74": 1.96}, "bonded_neighbours_Å": {"Ga73": "C78 1.96, C74 1.96, C82 1.96", "C74": "H76 1.09, H77 1.09, H75 1.09, Ga73 1.96"}, "loewdin_charges_e": {"Ga73": 0.96, "C74": -0.8, "mean of all atoms": 0.03}, "homo_lumo_gap_eV": {"r²SCAN+rVV10": 5.45, "HSE06-D3(BJ)": 6.18}}, {"state": "the path's start", "is": "a minimum", "energy_eV": -0.89, "lengths_Å": {"C74–H71": 3.29, "Ga73–C74": 1.98, "P4–H71": 1.41, "Ga73–P5": 2.54}, "bonded_neighbours_Å": {"P4": "H71 1.41, P5 2.23, Ga14 2.42, Ga12 2.42", "P5": "P4 2.23, Ga13 2.37, Ga16 2.37, Ga73 2.54", "H71": "P4 1.41", "Ga73": "C74 1.98, C82 1.98, C78 2.00, P5 2.54", "C74": "H77 1.09, H76 1.09, H75 1.09, Ga73 1.98"}, "loewdin_charges_e": {"P4": 0.17, "P5": 0.0, "H71": 0.07, "Ga73": 0.69, "C74": -0.78, "mean of all atoms": 0.03}, "gap_eV": {"r²SCAN+rVV10": 1.9, "HSE06-D3(BJ)": 2.48}, "dipole_e_Å": -0.51}, {"state": "the saddle", "is": "a saddle", "energy_eV": 0.02, "lengths_Å": {"C74–H71": 1.49, "Ga73–C74": 2.16, "P4–H71": 1.66, "Ga73–P5": 2.46}, "angles_deg": {"Ga73–C74–H71": 75, "P4–H71–C74": 167}, "imaginary_wavenumber_per_cm": 1004, "bonded_neighbours_Å": {"P4": "H71 1.66, P5 2.23, Ga12 2.40, Ga14 2.40", "P5": "P4 2.23, Ga13 2.37, Ga16 2.37, Ga73 2.46", "H71": "P4 1.66", "Ga73": "C82 1.97, C78 1.97, C74 2.16, P5 2.46", "C74": "H76 1.09, H77 1.09, H75 1.10, Ga73 2.16"}, "loewdin_charges_e": {"P4": 0.0, "P5": -0.01, "H71": 0.16, "Ga73": 0.7, "C74": -0.75, "mean of all atoms": 0.03}, "gap_eV": {"r²SCAN+rVV10": 1.89, "HSE06-D3(BJ)": 2.46}, "dipole_e_Å": -0.23}, {"state": "the path's end", "is": "a minimum", "energy_eV": -1.2, "lengths_Å": {"C74–H71": 1.09, "Ga73–C74": 3.1, "P4–H71": 3.07, "Ga73–P5": 2.33}, "bonded_neighbours_Å": {"P4": "P5 2.24, Ga14 2.38, Ga12 2.39", "P5": "P4 2.24, Ga73 2.33, Ga13 2.38, Ga16 2.40", "H71": "C74 1.09", "Ga73": "C82 1.95, C78 1.95, P5 2.33", "C74": "H77 1.09, H76 1.09, H75 1.09, H71 1.09"}, "loewdin_charges_e": {"P4": -0.15, "P5": 0.02, "H71": 0.18, "Ga73": 0.74, "C74": -0.62, "mean of all atoms": 0.03}, "gap_eV": {"r²SCAN+rVV10": 1.87, "HSE06-D3(BJ)": 2.44}, "dipole_e_Å": 0.08}, {"state": "the surface after the step", "is": "a minimum", "lengths_Å": {"Ga73–P5": 2.32}, "bonded_neighbours_Å": {"P4": "P5 2.24, Ga14 2.38, Ga12 2.39", "P5": "P4 2.24, Ga73 2.32, Ga13 2.38, Ga16 2.40", "Ga73": "C82 1.94, C78 1.95, P5 2.32"}, "loewdin_charges_e": {"P4": -0.14, "P5": 0.02, "Ga73": 0.76, "mean of all atoms": 0.03}, "gap_eV": {"r²SCAN+rVV10": 1.87, "HSE06-D3(BJ)": 2.43}, "band_edges_from_the_vacuum_eV": {"r²SCAN+rVV10": {"highest_filled": -4.64, "lowest_empty": -2.78}, "HSE06-D3(BJ)": {"highest_filled": -4.95, "lowest_empty": -2.52}}, "dipole_e_Å": 0.02}, {"state": "the leaving gas", "is": "a molecule of CH₄", "lengths_Å": {"C74–H71": 1.09}, "bonded_neighbours_Å": {"H71": "C74 1.09", "C74": "H75 1.09, H76 1.09, H77 1.09, H71 1.09"}, "loewdin_charges_e": {"H71": 0.21, "C74": -0.65, "mean of all atoms": 0.04}, "homo_lumo_gap_eV": {"r²SCAN+rVV10": 9.74, "HSE06-D3(BJ)": 10.18}}]}, "structures": {"about": "Positions in Å of the reacting groups and the atoms that hold them, with the vacuum along +z. The slab is periodic in its plane, so two bonded atoms may be printed a cell apart. The minima and saddles are r²SCAN+rVV10's.", "the path's start": "P4 6.25 4.71 14.84; P5 4.67 6.29 15.04; Ga12 5.27 2.80 13.72; Ga13 2.93 5.39 13.71; Ga14 8.15 5.71 13.72; Ga16 5.58 8.02 13.70; H71 6.53 4.44 16.19; Ga73 3.76 6.73 17.37; C74 4.05 5.00 18.28; H75 3.47 4.98 19.20; H76 3.74 4.14 17.68; H77 5.10 4.86 18.55; C78 1.94 7.13 16.65; H79 1.33 7.68 17.38; H80 2.02 7.76 15.76; H81 1.37 6.24 16.37; C82 4.82 8.30 17.93; H83 4.72 9.14 17.23; H84 4.49 8.65 18.91; H85 5.89 8.06 18.01", "the saddle": "P4 6.26 4.69 14.96; P5 4.68 6.26 14.98; Ga12 5.30 2.86 13.75; Ga13 2.91 5.37 13.69; Ga14 8.10 5.67 13.76; Ga16 5.59 8.03 13.70; H71 5.94 4.64 16.59; Ga73 4.54 6.26 17.43; C74 5.42 4.36 17.96; H75 4.98 4.66 18.93; H76 4.91 3.44 17.67; H77 6.47 4.14 18.21; C78 2.64 6.14 17.94; H79 2.47 6.59 18.92; H80 2.00 6.65 17.22; H81 2.31 5.10 18.00; C82 5.76 7.63 18.12; H83 5.45 8.63 17.80; H84 5.76 7.62 19.21; H85 6.79 7.47 17.77", "the path's end": "P4 6.34 4.63 15.14; P5 4.75 6.20 14.93; Ga12 5.36 2.92 13.79; Ga13 2.91 5.36 13.67; Ga14 8.04 5.62 13.79; Ga16 5.61 8.04 13.66; H71 4.33 4.37 17.44; Ga73 4.16 6.90 17.07; C74 3.94 4.12 18.44; H75 3.45 4.97 18.91; H76 3.23 3.31 18.32; H77 4.78 3.80 19.05; C78 2.24 7.21 17.24; H79 1.98 7.86 18.07; H80 1.85 7.64 16.31; H81 1.73 6.26 17.38; C82 5.62 7.30 18.29; H83 5.76 8.39 18.33; H84 5.39 6.96 19.30; H85 6.55 6.84 17.96"}, "run_times": ["relaxations with the learned potential PET-MAD and D3(BJ) (72 atoms): 20 s on 8 vCPUs (AMD EPYC).", "search for the step's paths with the learned potential PET-MAD and D3(BJ), 2 runs (85 atoms): 871 to 1,959 s each on 16 vCPUs (AMD EPYC, Intel Xeon).", "r²SCAN+rVV10 relaxation in our DFT code, with the learned potential PET-MAD choosing the steps, 11 runs (72 to 85 atoms): 37 to 175 s each on 16 vCPUs (AMD EPYC, Intel Xeon).", "r²SCAN+rVV10 single point in our DFT code, with a search for lower electronic states, 17 runs (72 to 85 atoms): 67 to 222 s each on 16 vCPUs (AMD EPYC, AMD EPYC 9755, Intel Xeon).", "r²SCAN+rVV10 relaxation of a molecule in our DFT code, with the learned potential PET-MAD choosing the steps, 3 runs (5 to 13 atoms): 13 to 53 s each on 8 vCPUs (AMD EPYC, Intel Xeon).", "r²SCAN+rVV10 single point of a molecule in our DFT code, with a search for lower electronic states, 3 runs (5 to 13 atoms): 15 to 53 s each on 8 vCPUs (AMD EPYC, Intel Xeon).", "r²SCAN+rVV10 search for saddles and their ends in our DFT code, with the learned potential PET-MAD choosing the steps, 2 runs (85 atoms): 696 to 1,159 s each on 16 vCPUs (AMD EPYC, AMD EPYC 9755).", "rev-vdW-DF2 single point of a molecule in our DFT code, with a search for lower electronic states, 3 runs (5 to 13 atoms): 12 to 38 s each on 8 vCPUs (AMD EPYC, Intel Xeon).", "RPBE single point of a molecule in our DFT code, with a search for lower electronic states, 3 runs (5 to 13 atoms): 13 to 22 s each on 8 vCPUs (AMD EPYC, Intel Xeon).", "HSE06-D3(BJ) single point of a molecule in our DFT code, with a search for lower electronic states, 3 runs (5 to 13 atoms): 22 to 43 s each on 8 vCPUs (AMD EPYC, Intel Xeon).", "ωB97M-V single point of a molecule in our DFT code, with a search for lower electronic states, 3 runs (5 to 13 atoms): 42 to 97 s each on 8 vCPUs (AMD EPYC, Intel Xeon).", "rev-vdW-DF2 single point in our DFT code, with a search for lower electronic states, 2 runs (72 to 80 atoms): 62 to 70 s each on 16 vCPUs (AMD EPYC, Intel Xeon).", "RPBE single point in our DFT code, with a search for lower electronic states, 2 runs (72 to 80 atoms): 63 to 74 s each on 16 vCPUs (Intel Xeon).", "HSE06-D3(BJ) single point in our DFT code, with a search for lower electronic states (72 atoms): 729 s on 16 vCPUs (AMD EPYC).", "ωB97M-V single point in our DFT code, with a search for lower electronic states (72 atoms): 1,182 s on 16 vCPUs (AMD EPYC).", "rev-vdW-DF2 single points on 4 structures in our DFT code, with a search for lower electronic states, 2 runs (85 atoms): 190 to 226 s each on 16 vCPUs (AMD EPYC).", "RPBE single points on 4 structures in our DFT code, with a search for lower electronic states, 2 runs (85 atoms): 207 to 213 s each on 16 vCPUs (AMD EPYC).", "HSE06-D3(BJ) single points on 4 structures in our DFT code, with a search for lower electronic states (85 atoms): 1,887 s on 16 vCPUs (AMD EPYC).", "ωB97M-V single points on 4 structures in our DFT code, with a search for lower electronic states (85 atoms): 8,063 s on 16 vCPUs (Intel Xeon).", "r²SCAN+rVV10 force constants by finite differences in our DFT code, 10 runs (72 to 85 atoms): 410 to 2,397 s each on 16 vCPUs (AMD EPYC, Intel Xeon).", "r²SCAN+rVV10 force constants by finite differences in our DFT code, 3 runs (5 to 13 atoms): 70 to 217 s each on 8 vCPUs (AMD EPYC, Intel Xeon).", "HSE06-D3(BJ) single points on 4 structures in our DFT code, with a search for lower electronic states (85 atoms): 72 s on one H100.", "ωB97M-V single points on 4 structures in our DFT code, with a search for lower electronic states (85 atoms): 155 s on one H100.", "search for the lowest product with the learned potential PET-MAD and D3(BJ) (85 atoms): 331 s on 16 vCPUs (AMD EPYC).", "HSE06-D3(BJ) single point in our DFT code, with a search for lower electronic states (80 atoms): 19 s on one H100.", "ωB97M-V single point in our DFT code, with a search for lower electronic states (80 atoms): 39 s on one H100."]}